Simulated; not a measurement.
{"formula": "Rb2KAg3As2", "space_group": "R-3m", "property": "band gap", "method": {"name": "HSE06, without phonons or spin–orbit coupling, but for the values that name the coupling", "program": "dft", "known_error": "In our tests on 80 compounds of Cu or Ag, HSE06 missed the measured gap by 0.35 eV on average, and was usually too narrow."}, "notes": ["HSE06's band edges were sought on its k-mesh, at points where the ground state's bands lie at or near their edges, and where its own levels pointed to a narrower gap. So a place that symmetry doesn't fix is usually taken from those bands, and is only rough.", "Coordinates of k are in the reciprocal axes of the conventional cell."], "structure": {"cell": {"a": 6.077, "c": 21.547}, "sites": [["Rb", "6c", 0, 0, 0.4093], ["K", "3a", 0, 0, 0], ["Ag", "9d", 0.5, 0, 0.5], ["As", "6c", 0, 0, 0.2525]], "relaxed_in": "r²SCAN+rVV10", "starting_structure": "a calculated one from the Open Quantum Materials Database"}, "values": {"band_gap_eV": 1.9, "gap_type": "indirect, but nearly direct", "valence_top_at": "near k = (0.17, 0.42, 1)", "conduction_bottom_at": "zone-boundary point k = (0, 0, 1.5)", "least_direct_gap_eV": 1.92, "least_direct_gap_at": "zone-boundary point k = (0, 0, 1.5)", "band_gap_with_spin_orbit_eV": 1.84}, "ground_state": {"method": "r²SCAN+rVV10", "program": "dft", "energy_above_hull_meV_per_atom": 28, "band_gap_eV": 1.55, "magnetic_order": "none"}, "notes_on_the_results": {"notes": ["The gap with spin–orbit coupling is HSE06's, less the 0.06 eV that the coupling takes from the gap in r²SCAN on this structure."]}, "run_times": {"this_property": ["HSE06 single point with band energies (8 atoms, 50 k-points, bands at 4 k-points): 26 s on 16 vCPUs (Intel Xeon).", "r²SCAN single point, 2 runs (8 atoms): 7 s (196 k-points) and 10 s (50 k-points) on 4 vCPUs (Intel Xeon).", "r²SCAN single point with band energies, 2 runs (8 atoms, 50 k-points): 18 s (bands at 18 k-points) and 22 s (bands at 48 k-points) on 4 vCPUs (Intel Xeon).", "r²SCAN+SOC single point with band energies (8 atoms, 50 k-points, with a search for the band edges over many further k-points): 5 s on 16 vCPUs (AMD EPYC).", "Together these used 12 vCPU-minutes.", "Of these, the runs added for a study of the band edges with spin–orbit coupling (methods run: r²SCAN, r²SCAN+SOC) used 5.1 vCPU-minutes.", "A calculation may also rest on runs that weren't added for it."]}}